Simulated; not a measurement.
{"step": "acac* + HCOOH* → Hacac* + HCOO*", "abbreviations": {"Hacac": "acetylacetone (enol), C5H8O2", "acac": "acetylacetonate, C5H7O2"}, "face": "Ru(10-11)", "about": "Part of a network of reactions for the thermal atomic layer deposition of Ru on itself. The slab was cut from the crystal at rev-vdW-DF2's lattice (a = 2.711, c = 4.276 Å), and is 6.5 Å thick, with its lowest 50% of atoms held. In rev-vdW-DF2 its surface energy is 10% above that of the lowest face that was tried, (0001). In rev-vdW-DF2's tests of this slab with Cl, CO and an adatom, a finer k-mesh than the energies' moved an energy of adsorption by up to 0.02 eV (1.0%), a wider cell (where the site was the same) by 0.008 eV (0.4%), and more held layers by 0.09 eV (4.8%), where the percentages are of those energies' mean size.", "method": "Plane-wave PAW DFT in our DFT code. rev-vdW-DF2 made the structures and vibrations, from starts that learned potentials proposed, and r²SCAN+rVV10, optB88-vdW and RPBE are single points on those structures. optB88-vdW is close kin to rev-vdW-DF2, so their agreement shows little, and RPBE has no dispersion, so it binds large fragments too weakly. A star marks what is adsorbed. Each fragment is alone in its cell on a clean face, where a film that grows is crowded and rough. Energies are electronic, with no zero-point energy unless they say so. The slab is Ru96, with its lowest 48 atoms held, in a cell of 1.59 nm² by 25 Å, with a dipole correction. Its k-mesh is 2×2 shifted for structures and 2×2 shifted for energies, which are extrapolated from a Gaussian smearing of 0.2 eV. Each energy had a search for lower electronic states. rev-vdW-DF2's also tested for a magnet, and the other methods have spin only where it found one. Wavenumbers are with the slab held still, so by the reduced mass the stretch of a bond to one of its atoms is too low, by up to about half where that atom is much the lighter. Reactants and products are each at their lowest found, and apart, from runs that aren't among those timed here. Atoms count as bonded within 1.22 times the sum of their covalent radii plus 0.1 Å, and hollows of different stacking aren't told apart.", "search": "The learned potential PET-MAD began 18 scans and 40 guesses with the bonds half made, and refined the lowest, which it also tried at 24 other places. Another learned potential climbed from 32 copies of the lowest tops. DFT tried 4 of the lowest paths, and a lower one may exist. Moves between sites and conformers are taken to be faster than the step. One calculator jumped between all these structures, which is the likely cause of any warning on its trajectory's energy.", "known_errors": ["Against 15 barriers of small molecules on Ru, Rh, Ir and NiAl, derived from measurements (three are those of functionals that match molecular beams, one of them RPBE), the mean absolute error was 0.41 eV (46% of the mean size) in rev-vdW-DF2, 0.50 (55%) in r²SCAN+rVV10, 0.35 (39%) in optB88-vdW and 0.16 (18%) in RPBE. On average rev-vdW-DF2 put the 7 from the gas 0.56 eV (77%) too low, the 5 splittings on the surface 0.29 eV (31%) too low and the 3 recombinations 0.28 eV (22%) too high. In rev-vdW-DF2, 29 differences between them of over 0.2 eV (0.87 on average) were 58% off, and 86% had the right sign. So rev-vdW-DF2 missed our pass mark (0.2 eV and 25%, with differences under 50% off and 85% right in sign). RPBE met it. Trends between faces are barely tested. No measured case had a halogen, a precursor or a large ligand, or was on Mo or a silicide.", "A random 162 steps were searched again on PET-MAD alone, about three times as hard and from another seed. In rev-vdW-DF2 its top was over 0.1 eV lower (about 14% of a typical barrier) in 24, and that much higher in 11. Only 10 of the lower ones were converged saddles that lead to the products, and those were at most 0.5 eV lower.", "As a test of the program alone, VASP made r²SCAN+rVV10 single points on the same structures for 1099 steps of smaller fragments without spin. Its barriers differed from our DFT code's by a mean 0.004 eV (0.6% of their mean size), and by at most 0.03."], "outcome": "The top is a saddle that was converged on DFT's forces, with a negative curvature along its mode. DFT relaxations from its two sides gave the structures before and after it. Those could stop at 0.05 eV/Å, so either may be a shelf and no true minimum.", "top_above_the_reactants_eV": {"rev-vdW-DF2": 0.43, "r²SCAN+rVV10": 0.59, "optB88-vdW": 0.3, "RPBE": -0.03, "range": "0.62 eV, 184% of their mean size (0.29 eV without RPBE)"}, "reaction_energy_eV": {"rev-vdW-DF2": -0.17, "r²SCAN+rVV10": -0.06, "optB88-vdW": -0.3, "RPBE": -0.6, "range": "0.54 eV, 191% of their mean size (0.24 eV without RPBE)", "signs": "agree"}, "rates": {"about": "By transition-state theory, at kT/h over the highest in free energy of the top and the two sides, with no tunnelling, diffusion or count of equivalent paths. Where two fragments meet, a constant is per site, and is to be multiplied by both coverages. The adsorbate's atoms vibrate harmonically on a rigid slab, with imaginary modes and those under 50 cm⁻¹ raised to that, which understates the entropy of what is loosely bound.", "°C": [200, 300, 400], "forward": {"rev-vdW-DF2_zero_point_change_to_the_top_eV": -0.08, "rev-vdW-DF2_prefactor_over_the_top_at_300_°C_per_s": "3.0e+14", "log10_rate_constant_per_s": {"rev-vdW-DF2": [10.7, 11.4, 11.9], "r²SCAN+rVV10": [8.9, 9.9, 10.7], "optB88-vdW": [12.0, 12.5, 12.9], "RPBE": [13.0, 13.1, 13.1], "range": [4.1, 3.2, 2.4], "range_without_RPBE": [3.1, 2.6, 2.2]}}, "backward": {"rev-vdW-DF2_zero_point_change_to_the_top_eV": -0.12, "rev-vdW-DF2_prefactor_over_the_top_at_300_°C_per_s": "2.5e+13", "log10_rate_constant_per_s": {"rev-vdW-DF2": [8.2, 9.2, 9.8], "r²SCAN+rVV10": [7.6, 8.7, 9.5], "optB88-vdW": [8.2, 9.2, 9.9], "RPBE": [6.0, 7.1, 7.9], "range": [2.2, 2.1, 2.0], "range_without_RPBE": [0.6, 0.5, 0.4]}}}, "in_rev-vdW-DF2": {"apart": {"acac*": "C to 1 Ru (×3); H to 1 Ru; C to 2 Ru; O to 2 Ru (×2)", "HCOOH*": "O to 2 Ru; C to 1 Ru; O to 1 Ru", "Hacac*": "C to 1 Ru (×2); O to 1 Ru (×2); C to 2 Ru", "HCOO*": "O to 1 Ru (×2)"}, "along_the_path": {"before": {"eV_against_the_top_on_the_structures_mesh": -0.05, "parting_O18–H19_Å": 1.04, "forming_O6–H19_Å": 1.54, "bonded": "C to 1 Ru (×3); O to 1 Ru (×2); O to 2 Ru"}, "top": {"eV_against_the_top_on_the_structures_mesh": 0.0, "parting_O18–H19_Å": 1.22, "forming_O6–H19_Å": 1.2, "bonded": "C to 1 Ru (×3); O to 1 Ru (×2); O to 2 Ru"}, "after": {"eV_against_the_top_on_the_structures_mesh": -0.4, "parting_O18–H19_Å": 1.76, "forming_O6–H19_Å": 1.0, "bonded": "C to 1 Ru (×3); O to 1 Ru (×3); O to 2 Ru"}}, "at_the_top": {"bonds_to_the_slab_Å": {"C5–Ru(s)": [2.27], "O6–Ru(s)": [2.09], "C7–Ru(s)": [2.21], "C9–Ru(s)": [2.14], "O14–Ru(s)": [2.08, 2.26], "O15–Ru(s)": [2.09]}, "own_bonds_Å": {"C1–C5": 1.5, "C5–O6": 1.39, "C5–C7": 1.43, "C7–C9": 1.5, "C9–C10": 1.51, "C9–O14": 1.42, "O15–C16": 1.26, "C16–O18": 1.27, "O6–H19": 1.2, "O18–H19": 1.22}, "bader_charge_e": -1.21, "bader_charges_e": {"C1": 0.03, "C5": 0.41, "O6": -1.09, "C7": -0.12, "C9": 0.36, "C10": 0.01, "O14": -0.95, "O15": -1.16, "C16": 1.6, "O18": -1.18}, "work_function_eV": {"clean": 5.2, "with_it": 4.6}, "d_band_centre_of_the_bonded_atoms_when_clean_eV": -1.38, "largest_move_of_a_slab_atom_Å": 0.14, "wavenumbers_cm-1": "566i 47 87 92 106 130 148 152 191 193 213 235 250 277 294 311 339 352 440 468 494 548 577 628 703 746 806 846 897 971 976 992 1003 1062 1124 1157 1159 1238 1315 1325 1357 1366 1383 1395 1408 1413 1429 1505 1633 2853 2890 2930 2934 2947 3003 3011 3037", "structure_Å": "C1 0.00 0.00 2.96; H2 0.72 0.73 2.53; H3 -0.28 0.38 3.96; H4 0.51 -0.97 3.07; C5 -1.23 -0.12 2.10; O6 -1.87 1.08 1.83; C7 -2.00 -1.32 2.06; H8 -1.60 -2.18 2.62; C9 -3.46 -1.37 1.75; C10 -4.39 -0.62 2.68; H11 -4.31 -1.02 3.70; H12 -5.44 -0.72 2.35; H13 -4.12 0.45 2.70; O14 -3.87 -2.72 1.57; O15 -1.90 4.90 2.18; C16 -1.48 4.20 3.14; H17 -1.33 4.75 4.09; O18 -1.20 2.97 3.19; H19 -1.50 2.07 2.41; Ru(s) -0.91 -1.21 0.13; Ru(s) -1.81 1.27 -0.25; Ru(s) -3.55 -0.83 -0.32; Ru(s) -5.24 -2.92 -0.22; Ru(s) -2.66 -3.38 0.02; Ru(s) -2.06 4.97 0.10"}}, "notes": ["Whatever has over nine atoms other than H is in a wider cell than the rest. Each energy is taken against its own cell's clean slab.", "In RPBE the top lies below the reactants or the products, so the barrier is only the rise to the higher of those."], "run_times": ["a search for a fragment's poses with the learned potential PET-MAD (110 atoms): 1,089 s on 16 vCPUs (Intel Xeon).", "a search for a step's saddles with the learned potential PET-MAD (115 atoms): 2,223 s on 16 vCPUs (AMD EPYC).", "rev-vdW-DF2 search for a saddle and its ends in our DFT code, with the learned potential PET-MAD choosing the steps, 2 runs (115 atoms): 1,562 to 1,864 s each on 16 vCPUs (AMD EPYC, Intel Xeon).", "rev-vdW-DF2 relaxation of a slab in our DFT code (96 atoms): 107 s on 16 vCPUs (Intel Xeon).", "rev-vdW-DF2 single point on a slab in our DFT code, with a search for lower electronic states, 3 runs (96 to 115 atoms): 45 to 1,709 s each on 16 vCPUs (AMD EPYC, Intel Xeon).", "r²SCAN+rVV10 single point on a slab in our DFT code, with a search for lower electronic states, 2 runs (96 to 115 atoms): 370 to 422 s each on 16 vCPUs (AMD EPYC, Intel Xeon).", "optB88-vdW single point on a slab in our DFT code, with a search for lower electronic states, 2 runs (96 to 115 atoms): 58 to 153 s each on 16 vCPUs (AMD EPYC, Intel Xeon).", "RPBE single point on a slab in our DFT code, with a search for lower electronic states, 2 runs (96 to 115 atoms): 39 to 101 s each on 16 vCPUs (AMD EPYC, Intel Xeon).", "searches for saddles and their ends with a learned potential, and not DFT (115 atoms): 25 s on one shared H100.", "rev-vdW-DF2 force constants of an adsorbate by finite differences in our DFT code, 4 runs (115 atoms): 1,195 to 1,541 s each on 16 vCPUs (AMD EPYC, Intel Xeon)."]}